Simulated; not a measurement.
{"material": "amorphous Nb₀.₅Sn₀.₅O₁.₃₇N₀.₅₉ on GaN", "family": "amorphous insulators on GaN and silicon carbide", "design": {"channel": "GaN", "host": "Sn", "guest": "Nb", "share": 0.5, "nitrogen": 0.3}, "what": "one periodic stack of amorphous Nb₀.₅Sn₀.₅O₁.₃₇N₀.₅₉ and GaN(0001), with two interfaces", "formula": "Ga120Nb19Sn19H18N145O57", "method": "Quenched from the melt with the learned potential PET-MAD, and partly relaxed in r²SCAN with the channel's inner planes held. The barriers use this stack's line-up, HSE06 edges for the channel, and dielectric-dependent PBE0 edges for the vibrating glass. The channel is two mirrored halves, whose backs are capped with hydrogen and face each other across a gap.", "check_against_measurements": {"summary": "Barriers for holes were compared with 18 photoemission values from three groups, mostly of simple oxides on GaN. A change of insulator within one group's values was 0.63 eV off, against 1.03 eV for predicting no change, but among the metal oxides alone it was hardly better than predicting no change. Barriers for electrons failed the same check (1.6 eV off, no better than no change), and oxynitrides, the interface's own dipole and the other properties are unchecked.", "properties": {"barrier for holes": {"bar": "missed, with an error in a change of 0.63 eV, where 0.5 was allowed and predicting no change gives 1.03", "least_change_taken_as_resolved": "0.65 eV"}}, "failed": {"barrier for electrons": "an error in a change of 1.63 eV, against a bar of 0.50 and 1.60 for predicting no change"}}, "known_limit": "Against 12 measured cases on GaN and SiC, ten of this method's conduction edges were within about 0.8 eV, as often high as low. MgO's was about 3 eV too low, and that of an oxide of Al and Ti 1.5 eV too high. So a change in the barrier for electrons between insulators was no better than predicting none.", "caveats": ["By our own rule, a cell is partly crystallised if its cations' strongest Bragg peak is over half a perfect crystal's. Glassy ones have 0.15 to 0.4 of it, and some lie between.", "The hybrid's gaps of these glasses can miss those of real films by about 2 eV either way. Silica's is 9.9 eV against a measured 8.9 (Afanas'ev and Stesmans, 2000), and MgO's barriers on GaN are 2.3 eV for holes and 0.1 for electrons, against a measured 1.2 and 2.8 (Supardan and colleagues, 2019)."], "quench_ps": 13.8, "partly_crystallised": false, "strongest_bragg_peak_of_the_cations": 0.327, "barriers_ev": {"electrons": -0.102, "holes": 0.182}, "r2scan_gap_at_one_k_point_ev": 0.467, "largest_force_left_ev_angstrom": 0.333, "structure_from_learned_potential": {"lattice_angstrom": [[9.567, 5.524, 0.0], [-9.567, 5.524, 0.0], [0.0, 0.0, 48.234]], "sites_fractional": [["Ga", 0.0022, 0.497, 0.5801], ["Ga", 0.1657, 0.8291, 0.5794], ["Ga", 0.0044, 0.0013, 0.5832], ["Ga", 0.1642, 0.3301, 0.579], ["Ga", 0.331, 0.6613, 0.583], ["Ga", 0.333, 0.1663, 0.5826], ["Ga", 0.5046, 0.4996, 0.5821], ["Ga", 0.6676, 0.8327, 0.5815], ["Ga", 0.4981, 0.0006, 0.5838], ["Ga", 0.6676, 0.3308, 0.58], ["Ga", 0.8344, 0.6682, 0.5834], ["Ga", 0.8304, 0.1609, 0.582], ["N", 0.1677, 0.6618, 0.5673], ["N", 0.3328, 0.0006, 0.5686], ["N", 0.1695, 0.1658, 0.5678], ["N", 0.3365, 0.4989, 0.5689], ["N", 0.4966, 0.8313, 0.5696], ["N", 0.5001, 0.331, 0.5685], ["N", 0.6677, 0.6671, 0.5684], ["N", 0.8362, 0.9981, 0.5686], ["N", 0.6643, 0.1623, 0.5679], ["N", 0.8349, 0.5005, 0.5688], ["N", 0.9994, 0.8327, 0.5682], ["N", 0.9957, 0.3274, 0.5672], ["Ga", 0.1672, 0.6659, 0.5274], ["Ga", 0.3341, 0.0008, 0.5282], ["Ga", 0.1669, 0.1655, 0.5278], ["Ga", 0.3346, 0.5008, 0.5282], ["Ga", 0.4993, 0.8333, 0.5288], ["Ga", 0.4994, 0.3328, 0.528], ["Ga", 0.6672, 0.667, 0.5282], ["Ga", 0.8343, 0.9999, 0.5283], ["Ga", 0.6662, 0.1654, 0.5279], ["Ga", 0.8337, 0.5009, 0.5281], ["Ga", 0.9992, 0.8333, 0.5282], ["Ga", 0.9987, 0.332, 0.5273], ["N", 0.0, 0.5, 0.5146], ["N", 0.1667, 0.8333, 0.5146], ["N", 0.0, 0.0, 0.5146], ["N", 0.1667, 0.3333, 0.5146], ["N", 0.3333, 0.6667, 0.5146], ["N", 0.3333, 0.1667, 0.5146], ["N", 0.5, 0.5, 0.5146], ["N", 0.6667, 0.8333, 0.5146], ["N", 0.5, 0.0, 0.5146], ["N", 0.6667, 0.3333, 0.5146], ["N", 0.8333, 0.6667, 0.5146], ["N", 0.8333, 0.1667, 0.5146], ["Ga", 0.0, 0.5, 0.474], ["Ga", 0.1667, 0.8333, 0.474], ["Ga", 0.0, 0.0, 0.474], ["Ga", 0.1667, 0.3333, 0.474], ["Ga", 0.3333, 0.6667, 0.474], ["Ga", 0.3333, 0.1667, 0.474], ["Ga", 0.5, 0.5, 0.474], ["Ga", 0.6667, 0.8333, 0.474], ["Ga", 0.5, 0.0, 0.474], ["Ga", 0.6667, 0.3333, 0.474], ["Ga", 0.8333, 0.6667, 0.474], ["Ga", 0.8333, 0.1667, 0.474], ["N", 0.1667, 0.6667, 0.4607], ["N", 0.3333, 1.0, 0.4607], ["N", 0.1667, 0.1667, 0.4607], ["N", 0.3333, 0.5, 0.4607], ["N", 0.5, 0.8333, 0.4607], ["N", 0.5, 0.3333, 0.4607], ["N", 0.6667, 0.6667, 0.4607], ["N", 0.8333, 1.0, 0.4607], ["N", 0.6667, 0.1667, 0.4607], ["N", 0.8333, 0.5, 0.4607], ["N", 0.0, 0.8333, 0.4607], ["N", 1.0, 0.3333, 0.4607], ["Ga", 0.1667, 0.6667, 0.4202], ["Ga", 0.3333, 1.0, 0.4202], ["Ga", 0.1667, 0.1667, 0.4202], ["Ga", 0.3333, 0.5, 0.4202], ["Ga", 0.5, 0.8333, 0.4202], ["Ga", 0.5, 0.3333, 0.4202], ["Ga", 0.6667, 0.6667, 0.4202], ["Ga", 0.8333, 1.0, 0.4202], ["Ga", 0.6667, 0.1667, 0.4202], ["Ga", 0.8333, 0.5, 0.4202], ["Ga", 0.0, 0.8333, 0.4202], ["Ga", 1.0, 0.3333, 0.4202], ["N", 0.0, 0.5, 0.4069], ["N", 0.1667, 0.8333, 0.4069], ["N", 0.0, 0.0, 0.4069], ["N", 0.1667, 0.3333, 0.4069], ["N", 0.3333, 0.6667, 0.4069], ["N", 0.3333, 0.1667, 0.4069], ["N", 0.5, 0.5, 0.4069], ["N", 0.6667, 0.8333, 0.4069], ["N", 0.5, 0.0, 0.4069], ["N", 0.6667, 0.3333, 0.4069], ["N", 0.8333, 0.6667, 0.4069], ["N", 0.8333, 0.1667, 0.4069], ["Ga", 0.0, 0.5, 0.3663], ["Ga", 0.1667, 0.8333, 0.3663], ["Ga", 0.0, 0.0, 0.3663], ["Ga", 0.1667, 0.3333, 0.3663], ["Ga", 0.3333, 0.6667, 0.3663], ["Ga", 0.3333, 0.1667, 0.3663], ["Ga", 0.5, 0.5, 0.3663], ["Ga", 0.6667, 0.8333, 0.3663], ["Ga", 0.5, 0.0, 0.3663], ["Ga", 0.6667, 0.3333, 0.3663], ["Ga", 0.8333, 0.6667, 0.3663], ["Ga", 0.8333, 0.1667, 0.3663], ["N", 0.1667, 0.6667, 0.353], ["N", 0.3333, 1.0, 0.353], ["N", 0.1667, 0.1667, 0.353], ["N", 0.3333, 0.5, 0.353], ["N", 0.5, 0.8333, 0.353], ["N", 0.5, 0.3333, 0.353], ["N", 0.6667, 0.6667, 0.353], ["N", 0.8333, 1.0, 0.353], ["N", 0.6667, 0.1667, 0.353], ["N", 0.8333, 0.5, 0.353], ["N", 0.0, 0.8333, 0.353], ["N", 1.0, 0.3333, 0.353], ["H", 0.3333, 1.0, 0.3319], ["H", 0.1667, 0.1667, 0.3319], ["H", 0.3333, 0.5, 0.3319], ["H", 0.5, 0.8333, 0.3319], ["H", 0.6667, 0.6667, 0.3319], ["H", 0.6667, 0.1667, 0.3319], ["H", 0.8333, 0.5, 0.3319], ["H", 0.0, 0.8333, 0.3319], ["H", 1.0, 0.3333, 0.3319], ["Ga", 0.0041, 0.5024, 0.0066], ["Ga", 0.1659, 0.832, 0.9961], ["Ga", 0.9999, 0.0016, 0.0002], ["Ga", 0.1707, 0.336, 0.9977], ["Ga", 0.3382, 0.6648, 0.9995], ["Ga", 0.3363, 0.1696, 0.9992], ["Ga", 0.5014, 0.5002, 0.9992], ["Ga", 0.6666, 0.8327, 0.9976], ["Ga", 0.5035, 0.0008, 0.0007], ["Ga", 0.6676, 0.3351, 0.0018], ["Ga", 0.8355, 0.6715, 0.9995], ["Ga", 0.8317, 0.168, 0.0014], ["N", 0.1706, 0.6708, 0.0131], ["N", 0.3326, 0.9986, 0.0116], ["N", 0.1688, 0.1688, 0.0127], ["N", 0.3344, 0.4967, 0.0135], ["N", 0.5021, 0.8337, 0.0134], ["N", 0.5011, 0.3351, 0.0141], ["N", 0.6669, 0.6664, 0.0131], ["N", 0.8321, 0.0005, 0.0133], ["N", 0.6681, 0.1699, 0.0144], ["N", 0.837, 0.504, 0.0134], ["N", 0.0045, 0.8363, 0.0129], ["N", 0.0036, 0.3348, 0.0137], ["Ga", 0.1695, 0.6699, 0.054], ["Ga", 0.3327, 0.9996, 0.0527], ["Ga", 0.1673, 0.1672, 0.0532], ["Ga", 0.3335, 0.4992, 0.0534], ["Ga", 0.5011, 0.8333, 0.0534], ["Ga", 0.4993, 0.3338, 0.0539], ["Ga", 0.6662, 0.6668, 0.0532], ["Ga", 0.8326, 0.9987, 0.0535], ["Ga", 0.6666, 0.1668, 0.0544], ["Ga", 0.8325, 0.501, 0.0545], ["Ga", 0.0013, 0.834, 0.0532], ["Ga", 0.0012, 0.3321, 0.0544], ["N", 0.0, 0.5, 0.0671], ["N", 0.1667, 0.8333, 0.0671], ["N", 0.0, 0.0, 0.0671], ["N", 0.1667, 0.3333, 0.0671], ["N", 0.3333, 0.6667, 0.0671], ["N", 0.3333, 0.1667, 0.0671], ["N", 0.5, 0.5, 0.0671], ["N", 0.6667, 0.8333, 0.0671], ["N", 0.5, 0.0, 0.0671], ["N", 0.6667, 0.3333, 0.0671], ["N", 0.8333, 0.6667, 0.0671], ["N", 0.8333, 0.1667, 0.0671], ["Ga", 0.0, 0.5, 0.1077], ["Ga", 0.1667, 0.8333, 0.1077], ["Ga", 0.0, 0.0, 0.1077], ["Ga", 0.1667, 0.3333, 0.1077], ["Ga", 0.3333, 0.6667, 0.1077], ["Ga", 0.3333, 0.1667, 0.1077], ["Ga", 0.5, 0.5, 0.1077], ["Ga", 0.6667, 0.8333, 0.1077], ["Ga", 0.5, 0.0, 0.1077], ["Ga", 0.6667, 0.3333, 0.1077], ["Ga", 0.8333, 0.6667, 0.1077], ["Ga", 0.8333, 0.1667, 0.1077], ["N", 0.1667, 0.6667, 0.121], ["N", 0.3333, 1.0, 0.121], ["N", 0.1667, 0.1667, 0.121], ["N", 0.3333, 0.5, 0.121], ["N", 0.5, 0.8333, 0.121], ["N", 0.5, 0.3333, 0.121], ["N", 0.6667, 0.6667, 0.121], ["N", 0.8333, 1.0, 0.121], ["N", 0.6667, 0.1667, 0.121], ["N", 0.8333, 0.5, 0.121], ["N", 0.0, 0.8333, 0.121], ["N", 1.0, 0.3333, 0.121], ["Ga", 0.1667, 0.6667, 0.1615], ["Ga", 0.3333, 1.0, 0.1615], ["Ga", 0.1667, 0.1667, 0.1615], ["Ga", 0.3333, 0.5, 0.1615], ["Ga", 0.5, 0.8333, 0.1615], ["Ga", 0.5, 0.3333, 0.1615], ["Ga", 0.6667, 0.6667, 0.1615], ["Ga", 0.8333, 1.0, 0.1615], ["Ga", 0.6667, 0.1667, 0.1615], ["Ga", 0.8333, 0.5, 0.1615], ["Ga", 0.0, 0.8333, 0.1615], ["Ga", 1.0, 0.3333, 0.1615], ["N", 0.0, 0.5, 0.1748], ["N", 0.1667, 0.8333, 0.1748], ["N", 0.0, 0.0, 0.1748], ["N", 0.1667, 0.3333, 0.1748], ["N", 0.3333, 0.6667, 0.1748], ["N", 0.3333, 0.1667, 0.1748], ["N", 0.5, 0.5, 0.1748], ["N", 0.6667, 0.8333, 0.1748], ["N", 0.5, 0.0, 0.1748], ["N", 0.6667, 0.3333, 0.1748], ["N", 0.8333, 0.6667, 0.1748], ["N", 0.8333, 0.1667, 0.1748], ["Ga", 0.0, 0.5, 0.2154], ["Ga", 0.1667, 0.8333, 0.2154], ["Ga", 0.0, 0.0, 0.2154], ["Ga", 0.1667, 0.3333, 0.2154], ["Ga", 0.3333, 0.6667, 0.2154], ["Ga", 0.3333, 0.1667, 0.2154], ["Ga", 0.5, 0.5, 0.2154], ["Ga", 0.6667, 0.8333, 0.2154], ["Ga", 0.5, 0.0, 0.2154], ["Ga", 0.6667, 0.3333, 0.2154], ["Ga", 0.8333, 0.6667, 0.2154], ["Ga", 0.8333, 0.1667, 0.2154], ["N", 0.1667, 0.6667, 0.2287], ["N", 0.3333, 1.0, 0.2287], ["N", 0.1667, 0.1667, 0.2287], ["N", 0.3333, 0.5, 0.2287], ["N", 0.5, 0.8333, 0.2287], ["N", 0.5, 0.3333, 0.2287], ["N", 0.6667, 0.6667, 0.2287], ["N", 0.8333, 1.0, 0.2287], ["N", 0.6667, 0.1667, 0.2287], ["N", 0.8333, 0.5, 0.2287], ["N", 0.0, 0.8333, 0.2287], ["N", 1.0, 0.3333, 0.2287], ["H", 0.3333, 1.0, 0.2498], ["H", 0.1667, 0.1667, 0.2498], ["H", 0.3333, 0.5, 0.2498], ["H", 0.5, 0.8333, 0.2498], ["H", 0.6667, 0.6667, 0.2498], ["H", 0.6667, 0.1667, 0.2498], ["H", 0.8333, 0.5, 0.2498], ["H", 0.0, 0.8333, 0.2498], ["H", 1.0, 0.3333, 0.2498], ["O", 0.1322, 0.2256, 0.8557], ["Sn", 0.1801, 0.1879, 0.6431], ["Sn", 0.4586, 0.8666, 0.7072], ["Sn", 0.538, 0.4871, 0.8846], ["Sn", 0.3133, 0.814, 0.6436], ["O", 0.6764, 0.3249, 0.6188], ["O", 0.8441, 0.6983, 0.9622], ["N", 0.3693, 0.3454, 0.9096], ["O", 0.94, 0.2764, 0.7291], ["O", 0.6668, 0.3567, 0.9643], ["O", 0.4399, 0.4247, 0.7101], ["Nb", 0.7815, 0.1963, 0.7031], ["O", 0.3736, 0.2014, 0.9618], ["O", 0.8949, 0.7209, 0.7703], ["Sn", 0.0175, 0.6536, 0.6848], ["Nb", 0.4819, 0.8866, 0.8157], ["Nb", 0.6254, 0.8293, 0.7626], ["O", 0.0082, 0.578, 0.7218], ["O", 0.8119, 0.4303, 0.7696], ["Sn", 0.5838, 0.6217, 0.7146], ["O", 0.9976, 0.2496, 0.8063], ["N", 0.7092, 0.2987, 0.7147], ["O", 0.5119, 0.568, 0.8488], ["N", 0.1442, 0.8122, 0.956], ["N", 0.3712, 0.2538, 0.811], ["Nb", 0.9539, 0.4361, 0.7475], ["N", 0.8346, 0.6815, 0.6222], ["O", 0.5446, 0.0213, 0.9638], ["N", 0.2795, 0.855, 0.7218], ["O", 0.1786, 0.6122, 0.6693], ["N", 0.153, 0.322, 0.9578], ["Sn", 0.0013, 0.9332, 0.7692], ["N", 0.5293, 0.6439, 0.9076], ["Nb", 0.3497, 0.2043, 0.7692], ["N", 0.8234, 0.9555, 0.7741], ["N", 0.1692, 0.8481, 0.6686], ["O", 0.6225, 0.6425, 0.672], ["O", 0.8621, 0.2658, 0.8634], ["O", 0.5441, 0.5058, 0.6194], ["O", 0.5756, 0.3594, 0.8607], ["Nb", 0.985, 0.1686, 0.9442], ["O", 0.5841, 0.6211, 0.7614], ["Sn", 0.014, 0.8418, 0.6399], ["Nb", 0.526, 0.3182, 0.9392], ["Nb", 0.8578, 0.0621, 0.8101], ["N", 0.036, 0.0154, 0.6218], ["O", 0.8446, 0.003, 0.8486], ["N", 0.7589, 0.0673, 0.9097], ["O", 0.658, 0.4964, 0.9178], ["Sn", 0.2121, 0.1798, 0.8892], ["N", 0.998, 0.0135, 0.9604], ["O", 0.5709, 0.3625, 0.6655], ["O", 0.7992, 0.1483, 0.6197], ["Sn", 0.232, 0.0007, 0.7018], ["O", 0.8111, 0.0059, 0.6729], ["O", 0.8645, 0.7969, 0.9145], ["O", 0.5331, 0.3429, 0.7605], ["Nb", 0.6747, 0.9829, 0.6455], ["O", 0.1377, 0.0031, 0.9112], ["O", 0.0455, 0.1998, 0.9054], ["O", 0.6679, 0.827, 0.9601], ["O", 0.851, 0.1912, 0.9636], ["Nb", 0.4508, 0.1992, 0.8405], ["Sn", 0.505, 0.1774, 0.6445], ["Nb", 0.727, 0.5485, 0.7662], ["Sn", 0.1799, 0.2507, 0.8144], ["O", 0.0449, 0.0365, 0.8058], ["N", 0.4841, 0.0006, 0.6233], ["O", 0.6635, 0.8566, 0.6195], ["O", 0.6976, 0.1794, 0.6636], ["O", 0.6898, 0.0504, 0.8099], ["N", 0.3263, 0.641, 0.962], ["O", 0.7117, 0.5413, 0.7263], ["Sn", 0.3038, 0.8571, 0.7634], ["O", 0.0055, 0.4587, 0.618], ["N", 0.8532, 0.5023, 0.6618], ["N", 0.4477, 0.8058, 0.8495], ["N", 0.9075, 0.7751, 0.6799], ["O", 0.0504, 0.961, 0.7275], ["O", 0.4767, 0.7197, 0.7269], ["Sn", 0.6837, 0.6834, 0.9379], ["O", 0.2154, 0.2492, 0.7677], ["O", 0.1558, 0.8009, 0.6168], ["N", 0.2397, 0.5855, 0.9066], ["N", 0.2863, 0.771, 0.8008], ["Nb", 0.5064, 0.5727, 0.8104], ["N", 0.5676, 0.7599, 0.8025], ["Sn", 0.4248, 0.7288, 0.8873], ["O", 0.5044, 0.4998, 0.96], ["Nb", 0.5889, 0.0438, 0.9264], ["O", 0.1565, 0.3236, 0.6167], ["O", 0.3474, 0.1892, 0.6225], ["O", 0.9803, 0.3344, 0.6648], ["Nb", 0.0187, 0.8778, 0.9379], ["O", 0.307, 0.1048, 0.8646], ["Nb", 0.8835, 0.1358, 0.8778], ["Sn", 0.5334, 0.314, 0.7097], ["O", 0.0989, 0.5079, 0.7714], ["N", 0.4293, 0.8858, 0.9121], ["O", 0.2987, 0.4707, 0.8077], ["Nb", 0.8959, 0.9165, 0.6988], ["O", 0.1281, 0.0819, 0.6792], ["N", 0.751, 0.8257, 0.7233], ["O", 0.4229, 0.1122, 0.6821], ["O", 0.2977, 0.6386, 0.6216], ["Nb", 0.6767, 0.5537, 0.6474], ["Sn", 0.2569, 0.7352, 0.9362], ["Nb", 0.8425, 0.3539, 0.642], ["O", 0.3576, 0.1537, 0.729], ["Nb", 0.1604, 0.4613, 0.6471], ["O", 0.6507, 0.5288, 0.8033], ["Sn", 0.3253, 0.4928, 0.9345], ["Sn", 0.1549, 0.5589, 0.8141], ["N", 0.4936, 0.8604, 0.6665], ["O", 0.2491, 0.3782, 0.6635], ["O", 0.2273, 0.991, 0.7723], ["O", 0.4847, 0.0684, 0.8245], ["O", 0.65, 0.0244, 0.7159], ["O", 0.5516, 0.1928, 0.9166], ["N", 0.5155, 0.9168, 0.7658]]}, "structure_after_r2scan": {"lattice_angstrom": [[9.567, 5.524, 0.0], [-9.567, 5.524, 0.0], [0.0, 0.0, 48.234]], "sites_fractional": [["Ga", 0.0014, 0.4988, 0.5804], ["Ga", 0.1646, 0.8304, 0.5786], ["Ga", 0.0039, 0.0036, 0.5833], ["Ga", 0.1638, 0.3323, 0.579], ["Ga", 0.3308, 0.6638, 0.5824], ["Ga", 0.3329, 0.1682, 0.5824], ["Ga", 0.5041, 0.5007, 0.5819], ["Ga", 0.6662, 0.8342, 0.5816], ["Ga", 0.4986, 0.0038, 0.5832], ["Ga", 0.6692, 0.3339, 0.5807], ["Ga", 0.8337, 0.6703, 0.5832], ["Ga", 0.8299, 0.163, 0.5823], ["N", 0.1669, 0.663, 0.5672], ["N", 0.3328, 0.0025, 0.5686], ["N", 0.1693, 0.1678, 0.568], ["N", 0.3364, 0.5007, 0.569], ["N", 0.4968, 0.834, 0.5696], ["N", 0.5008, 0.3323, 0.5688], ["N", 0.6667, 0.6688, 0.5685], ["N", 0.8349, 0.9999, 0.569], ["N", 0.6654, 0.1658, 0.5682], ["N", 0.8349, 0.5027, 0.5689], ["N", 0.9986, 0.8351, 0.5681], ["N", 0.9949, 0.329, 0.5675], ["Ga", 0.1669, 0.6658, 0.5273], ["Ga", 0.3342, 0.0012, 0.528], ["Ga", 0.1669, 0.1658, 0.5278], ["Ga", 0.3345, 0.5009, 0.5281], ["Ga", 0.4994, 0.8337, 0.5286], ["Ga", 0.4998, 0.333, 0.528], ["Ga", 0.6671, 0.6673, 0.5281], ["Ga", 0.834, 0.0002, 0.5284], ["Ga", 0.6665, 0.1661, 0.528], ["Ga", 0.8337, 0.501, 0.5281], ["Ga", 0.9988, 0.8337, 0.528], ["Ga", 0.9984, 0.3322, 0.5274], ["N", 0.0, 0.5, 0.5146], ["N", 0.1667, 0.8333, 0.5146], ["N", 0.0, 0.0, 0.5146], ["N", 0.1667, 0.3333, 0.5146], ["N", 0.3333, 0.6667, 0.5146], ["N", 0.3333, 0.1667, 0.5146], ["N", 0.5, 0.5, 0.5146], ["N", 0.6667, 0.8333, 0.5146], ["N", 0.5, 0.0, 0.5146], ["N", 0.6667, 0.3333, 0.5146], ["N", 0.8333, 0.6667, 0.5146], ["N", 0.8333, 0.1667, 0.5146], ["Ga", 0.0, 0.5, 0.474], ["Ga", 0.1667, 0.8333, 0.474], ["Ga", 0.0, 0.0, 0.474], ["Ga", 0.1667, 0.3333, 0.474], ["Ga", 0.3333, 0.6667, 0.474], ["Ga", 0.3333, 0.1667, 0.474], ["Ga", 0.5, 0.5, 0.474], ["Ga", 0.6667, 0.8333, 0.474], ["Ga", 0.5, 0.0, 0.474], ["Ga", 0.6667, 0.3333, 0.474], ["Ga", 0.8333, 0.6667, 0.474], ["Ga", 0.8333, 0.1667, 0.474], ["N", 0.1667, 0.6667, 0.4607], ["N", 0.3333, 1.0, 0.4607], ["N", 0.1667, 0.1667, 0.4607], ["N", 0.3333, 0.5, 0.4607], ["N", 0.5, 0.8333, 0.4607], ["N", 0.5, 0.3333, 0.4607], ["N", 0.6667, 0.6667, 0.4607], ["N", 0.8333, 1.0, 0.4607], ["N", 0.6667, 0.1667, 0.4607], ["N", 0.8333, 0.5, 0.4607], ["N", 0.0, 0.8333, 0.4607], ["N", 1.0, 0.3333, 0.4607], ["Ga", 0.1667, 0.6667, 0.4202], ["Ga", 0.3333, 1.0, 0.4202], ["Ga", 0.1667, 0.1667, 0.4202], ["Ga", 0.3333, 0.5, 0.4202], ["Ga", 0.5, 0.8333, 0.4202], ["Ga", 0.5, 0.3333, 0.4202], ["Ga", 0.6667, 0.6667, 0.4202], ["Ga", 0.8333, 1.0, 0.4202], ["Ga", 0.6667, 0.1667, 0.4202], ["Ga", 0.8333, 0.5, 0.4202], ["Ga", 0.0, 0.8333, 0.4202], ["Ga", 1.0, 0.3333, 0.4202], ["N", 0.0, 0.5, 0.4069], ["N", 0.1667, 0.8333, 0.4069], ["N", 0.0, 0.0, 0.4069], ["N", 0.1667, 0.3333, 0.4069], ["N", 0.3333, 0.6667, 0.4069], ["N", 0.3333, 0.1667, 0.4069], ["N", 0.5, 0.5, 0.4069], ["N", 0.6667, 0.8333, 0.4069], ["N", 0.5, 0.0, 0.4069], ["N", 0.6667, 0.3333, 0.4069], ["N", 0.8333, 0.6667, 0.4069], ["N", 0.8333, 0.1667, 0.4069], ["Ga", 0.0, 0.5, 0.3663], ["Ga", 0.1667, 0.8333, 0.3663], ["Ga", 0.0, 0.0, 0.3663], ["Ga", 0.1667, 0.3333, 0.3663], ["Ga", 0.3333, 0.6667, 0.3663], ["Ga", 0.3333, 0.1667, 0.3663], ["Ga", 0.5, 0.5, 0.3663], ["Ga", 0.6667, 0.8333, 0.3663], ["Ga", 0.5, 0.0, 0.3663], ["Ga", 0.6667, 0.3333, 0.3663], ["Ga", 0.8333, 0.6667, 0.3663], ["Ga", 0.8333, 0.1667, 0.3663], ["N", 0.1667, 0.6667, 0.353], ["N", 0.3333, 1.0, 0.353], ["N", 0.1667, 0.1667, 0.353], ["N", 0.3333, 0.5, 0.353], ["N", 0.5, 0.8333, 0.353], ["N", 0.5, 0.3333, 0.353], ["N", 0.6667, 0.6667, 0.353], ["N", 0.8333, 1.0, 0.353], ["N", 0.6667, 0.1667, 0.353], ["N", 0.8333, 0.5, 0.353], ["N", 0.0, 0.8333, 0.353], ["N", 1.0, 0.3333, 0.353], ["H", 0.3333, 1.0, 0.3319], ["H", 0.1667, 0.1667, 0.3319], ["H", 0.3333, 0.5, 0.3319], ["H", 0.5, 0.8333, 0.3319], ["H", 0.6667, 0.6667, 0.3319], ["H", 0.6667, 0.1667, 0.3319], ["H", 0.8333, 0.5, 0.3319], ["H", 0.0, 0.8333, 0.3319], ["H", 1.0, 0.3333, 0.3319], ["Ga", 0.0032, 0.5019, 0.0064], ["Ga", 0.1661, 0.831, 0.9963], ["Ga", 0.9982, 0.0003, 0.0001], ["Ga", 0.1657, 0.332, 0.9977], ["Ga", 0.3362, 0.6629, 0.9999], ["Ga", 0.3358, 0.1691, 0.9992], ["Ga", 0.4997, 0.4995, 0.9987], ["Ga", 0.6648, 0.8311, 0.997], ["Ga", 0.5019, 0.9994, 0.0014], ["Ga", 0.6665, 0.3348, 0.0023], ["Ga", 0.834, 0.6705, 0.9995], ["Ga", 0.829, 0.1657, 0.002], ["N", 0.1695, 0.67, 0.0134], ["N", 0.3316, 0.9985, 0.0118], ["N", 0.1674, 0.1669, 0.0125], ["N", 0.332, 0.4937, 0.0132], ["N", 0.5014, 0.8321, 0.0134], ["N", 0.4999, 0.3352, 0.014], ["N", 0.6653, 0.6655, 0.0127], ["N", 0.8302, 0.9982, 0.0133], ["N", 0.6662, 0.1691, 0.0147], ["N", 0.8361, 0.5039, 0.0134], ["N", 0.0035, 0.8352, 0.0126], ["N", 0.0006, 0.3332, 0.0137], ["Ga", 0.1692, 0.6697, 0.0541], ["Ga", 0.3324, 0.9997, 0.0529], ["Ga", 0.1671, 0.167, 0.0531], ["Ga", 0.3333, 0.4985, 0.0533], ["Ga", 0.5012, 0.833, 0.0534], ["Ga", 0.4989, 0.3339, 0.0539], ["Ga", 0.6657, 0.6667, 0.053], ["Ga", 0.8322, 0.9981, 0.0535], ["Ga", 0.6663, 0.1666, 0.0546], ["Ga", 0.8326, 0.5012, 0.0544], ["Ga", 0.0013, 0.8339, 0.0531], ["Ga", 0.0009, 0.3321, 0.0544], ["N", 0.0, 0.5, 0.0671], ["N", 0.1667, 0.8333, 0.0671], ["N", 0.0, 0.0, 0.0671], ["N", 0.1667, 0.3333, 0.0671], ["N", 0.3333, 0.6667, 0.0671], ["N", 0.3333, 0.1667, 0.0671], ["N", 0.5, 0.5, 0.0671], ["N", 0.6667, 0.8333, 0.0671], ["N", 0.5, 0.0, 0.0671], ["N", 0.6667, 0.3333, 0.0671], ["N", 0.8333, 0.6667, 0.0671], ["N", 0.8333, 0.1667, 0.0671], ["Ga", 0.0, 0.5, 0.1077], ["Ga", 0.1667, 0.8333, 0.1077], ["Ga", 0.0, 0.0, 0.1077], ["Ga", 0.1667, 0.3333, 0.1077], ["Ga", 0.3333, 0.6667, 0.1077], ["Ga", 0.3333, 0.1667, 0.1077], ["Ga", 0.5, 0.5, 0.1077], ["Ga", 0.6667, 0.8333, 0.1077], ["Ga", 0.5, 0.0, 0.1077], ["Ga", 0.6667, 0.3333, 0.1077], ["Ga", 0.8333, 0.6667, 0.1077], ["Ga", 0.8333, 0.1667, 0.1077], ["N", 0.1667, 0.6667, 0.121], ["N", 0.3333, 1.0, 0.121], ["N", 0.1667, 0.1667, 0.121], ["N", 0.3333, 0.5, 0.121], ["N", 0.5, 0.8333, 0.121], ["N", 0.5, 0.3333, 0.121], ["N", 0.6667, 0.6667, 0.121], ["N", 0.8333, 1.0, 0.121], ["N", 0.6667, 0.1667, 0.121], ["N", 0.8333, 0.5, 0.121], ["N", 0.0, 0.8333, 0.121], ["N", 1.0, 0.3333, 0.121], ["Ga", 0.1667, 0.6667, 0.1615], ["Ga", 0.3333, 1.0, 0.1615], ["Ga", 0.1667, 0.1667, 0.1615], ["Ga", 0.3333, 0.5, 0.1615], ["Ga", 0.5, 0.8333, 0.1615], ["Ga", 0.5, 0.3333, 0.1615], ["Ga", 0.6667, 0.6667, 0.1615], ["Ga", 0.8333, 1.0, 0.1615], ["Ga", 0.6667, 0.1667, 0.1615], ["Ga", 0.8333, 0.5, 0.1615], ["Ga", 0.0, 0.8333, 0.1615], ["Ga", 1.0, 0.3333, 0.1615], ["N", 0.0, 0.5, 0.1748], ["N", 0.1667, 0.8333, 0.1748], ["N", 0.0, 0.0, 0.1748], ["N", 0.1667, 0.3333, 0.1748], ["N", 0.3333, 0.6667, 0.1748], ["N", 0.3333, 0.1667, 0.1748], ["N", 0.5, 0.5, 0.1748], ["N", 0.6667, 0.8333, 0.1748], ["N", 0.5, 0.0, 0.1748], ["N", 0.6667, 0.3333, 0.1748], ["N", 0.8333, 0.6667, 0.1748], ["N", 0.8333, 0.1667, 0.1748], ["Ga", 0.0, 0.5, 0.2154], ["Ga", 0.1667, 0.8333, 0.2154], ["Ga", 0.0, 0.0, 0.2154], ["Ga", 0.1667, 0.3333, 0.2154], ["Ga", 0.3333, 0.6667, 0.2154], ["Ga", 0.3333, 0.1667, 0.2154], ["Ga", 0.5, 0.5, 0.2154], ["Ga", 0.6667, 0.8333, 0.2154], ["Ga", 0.5, 0.0, 0.2154], ["Ga", 0.6667, 0.3333, 0.2154], ["Ga", 0.8333, 0.6667, 0.2154], ["Ga", 0.8333, 0.1667, 0.2154], ["N", 0.1667, 0.6667, 0.2287], ["N", 0.3333, 1.0, 0.2287], ["N", 0.1667, 0.1667, 0.2287], ["N", 0.3333, 0.5, 0.2287], ["N", 0.5, 0.8333, 0.2287], ["N", 0.5, 0.3333, 0.2287], ["N", 0.6667, 0.6667, 0.2287], ["N", 0.8333, 1.0, 0.2287], ["N", 0.6667, 0.1667, 0.2287], ["N", 0.8333, 0.5, 0.2287], ["N", 0.0, 0.8333, 0.2287], ["N", 1.0, 0.3333, 0.2287], ["H", 0.3333, 1.0, 0.2498], ["H", 0.1667, 0.1667, 0.2498], ["H", 0.3333, 0.5, 0.2498], ["H", 0.5, 0.8333, 0.2498], ["H", 0.6667, 0.6667, 0.2498], ["H", 0.6667, 0.1667, 0.2498], ["H", 0.8333, 0.5, 0.2498], ["H", 0.0, 0.8333, 0.2498], ["H", 1.0, 0.3333, 0.2498], ["O", 0.1118, 0.2021, 0.8571], ["Sn", 0.1777, 0.1921, 0.6429], ["Sn", 0.411, 0.8239, 0.7058], ["Sn", 0.5383, 0.4861, 0.8838], ["Sn", 0.3108, 0.823, 0.6421], ["O", 0.6802, 0.333, 0.6199], ["O", 0.8421, 0.6964, 0.962], ["N", 0.3705, 0.3501, 0.9095], ["O", 0.8957, 0.2271, 0.7239], ["O", 0.6659, 0.3571, 0.9648], ["O", 0.4224, 0.4064, 0.7099], ["Nb", 0.7251, 0.1377, 0.7052], ["O", 0.3731, 0.2019, 0.9616], ["O", 0.8754, 0.7139, 0.7699], ["Sn", 0.0307, 0.6695, 0.6865], ["Nb", 0.4573, 0.8713, 0.8155], ["Nb", 0.6025, 0.8156, 0.7605], ["O", 0.976, 0.5475, 0.7197], ["O", 0.7928, 0.4226, 0.7691], ["Sn", 0.5651, 0.6061, 0.7135], ["O", 0.9858, 0.2505, 0.8082], ["N", 0.6868, 0.2701, 0.7193], ["O", 0.4775, 0.5465, 0.8472], ["N", 0.1461, 0.8099, 0.956], ["N", 0.3453, 0.2328, 0.8116], ["Nb", 0.8982, 0.3925, 0.7414], ["N", 0.8317, 0.6831, 0.6222], ["O", 0.5333, 0.0127, 0.9643], ["N", 0.2297, 0.8252, 0.7191], ["O", 0.1872, 0.6245, 0.6702], ["N", 0.1371, 0.3138, 0.9581], ["Sn", 0.9741, 0.9243, 0.7686], ["N", 0.5686, 0.6667, 0.901], ["Nb", 0.3312, 0.1938, 0.7691], ["N", 0.7953, 0.9455, 0.773], ["N", 0.1693, 0.8606, 0.6669], ["O", 0.6153, 0.6352, 0.6718], ["O", 0.8735, 0.2743, 0.8649], ["O", 0.5416, 0.5034, 0.6194], ["O", 0.565, 0.3528, 0.8592], ["Nb", 0.9661, 0.155, 0.9435], ["O", 0.5698, 0.6212, 0.7606], ["Sn", 0.0082, 0.843, 0.6396], ["Nb", 0.5282, 0.3155, 0.9392], ["Nb", 0.8351, 0.0583, 0.81], ["N", 0.0307, 0.019, 0.6223], ["O", 0.8243, 0.0035, 0.8473], ["N", 0.7819, 0.0771, 0.9117], ["O", 0.656, 0.4898, 0.9174], ["Sn", 0.2111, 0.1792, 0.8914], ["N", 0.9879, 0.0071, 0.9603], ["O", 0.5811, 0.3664, 0.6668], ["O", 0.794, 0.1458, 0.6205], ["Sn", 0.2198, 0.0051, 0.7005], ["O", 0.7848, 0.0064, 0.6764], ["O", 0.8706, 0.7917, 0.9139], ["O", 0.51, 0.3439, 0.7629], ["Nb", 0.6652, 0.9858, 0.6444], ["O", 0.1391, 0.0039, 0.9128], ["O", 0.0522, 0.2072, 0.9062], ["O", 0.6618, 0.8216, 0.9592], ["O", 0.8324, 0.1759, 0.9638], ["Nb", 0.437, 0.1884, 0.8404], ["Sn", 0.5063, 0.1843, 0.6443], ["Nb", 0.7086, 0.537, 0.7669], ["Sn", 0.1583, 0.2285, 0.8161], ["O", 0.0126, 0.0243, 0.8056], ["N", 0.4885, 0.0083, 0.6233], ["O", 0.6558, 0.8553, 0.62], ["O", 0.6911, 0.1803, 0.6656], ["O", 0.6628, 0.0352, 0.8073], ["N", 0.3196, 0.6356, 0.9625], ["O", 0.6896, 0.5242, 0.7266], ["Sn", 0.2508, 0.8328, 0.7615], ["O", 0.005, 0.4668, 0.6185], ["N", 0.8652, 0.5134, 0.6636], ["N", 0.4282, 0.7957, 0.8491], ["N", 0.9067, 0.7809, 0.6808], ["O", 0.031, 0.9637, 0.7278], ["O", 0.4412, 0.6869, 0.7257], ["Sn", 0.6838, 0.682, 0.9364], ["O", 0.1942, 0.232, 0.7671], ["O", 0.1538, 0.8061, 0.616], ["N", 0.2487, 0.5857, 0.9068], ["N", 0.2646, 0.7231, 0.7945], ["Nb", 0.4842, 0.5635, 0.8097], ["N", 0.5479, 0.7519, 0.8016], ["Sn", 0.4328, 0.7255, 0.8872], ["O", 0.5003, 0.4987, 0.9591], ["Nb", 0.6024, 0.0436, 0.9286], ["O", 0.1533, 0.3269, 0.6168], ["O", 0.3454, 0.1898, 0.6228], ["O", 0.9905, 0.3433, 0.6638], ["Nb", 0.0171, 0.8726, 0.9386], ["O", 0.2992, 0.1003, 0.8656], ["Nb", 0.895, 0.1418, 0.8778], ["Sn", 0.5266, 0.3059, 0.7096], ["O", 0.0467, 0.4413, 0.7649], ["N", 0.4501, 0.8853, 0.9127], ["O", 0.2703, 0.447, 0.8066], ["Nb", 0.8788, 0.9117, 0.6994], ["O", 0.1204, 0.0917, 0.6799], ["N", 0.726, 0.812, 0.7226], ["O", 0.4131, 0.1206, 0.6818], ["O", 0.2998, 0.6475, 0.6212], ["Nb", 0.6748, 0.5524, 0.6467], ["Sn", 0.2675, 0.7412, 0.9362], ["Nb", 0.8483, 0.3637, 0.6447], ["O", 0.3519, 0.1339, 0.7307], ["Nb", 0.1662, 0.4717, 0.6465], ["O", 0.6342, 0.5274, 0.8036], ["Sn", 0.3054, 0.4777, 0.9365], ["Sn", 0.1183, 0.5066, 0.804], ["N", 0.4825, 0.8679, 0.6672], ["O", 0.257, 0.3883, 0.6621], ["O", 0.1896, 0.9693, 0.7733], ["O", 0.4558, 0.048, 0.8234], ["O", 0.594, 0.9746, 0.7244], ["O", 0.5575, 0.1868, 0.9181], ["N", 0.4504, 0.8724, 0.7683]]}, "definitions": "The barrier for holes is the channel's valence edge less the insulator's, and that for electrons is the insulator's conduction edge less the channel's. By our own rule, the glass's valence edge passes over one filled level for every 20 anions, which in oxides usually puts it 0.2 to 0.7 eV under the highest, and with nitrogen can put it further. Its conduction edge passes over up to as many empty levels that are spread over fewer than ten atoms.", "run_times": ["r²SCAN and HSE06 on the channel's crystal (4 atoms): 11 s on 16 vCPUs (Intel Xeon).", "melt, quench and vibrations of the glass with PET-MAD, 6 runs (106 atoms): 1,125 to 1,797 s each on 4 vCPUs (AMD EPYC, Intel Xeon).", "r²SCAN relaxation of the glass in the DFT code, 6 runs (106 atoms): 286 to 927 s each on 16 vCPUs (AMD EPYC, Intel Xeon).", "levels of the glass in the DFT code, once with HSE06 and twice with dielectric-dependent PBE0, 6 runs (106 atoms): 272 to 722 s each on 16 vCPUs (AMD EPYC, Intel Xeon).", "melt and quench of the insulator on the channel with PET-MAD, 10 runs (288 atoms): 633 to 1,055 s each on 16 vCPUs (AMD EPYC, Intel Xeon).", "r²SCAN relaxation of the stack in the DFT code, 10 runs (378 atoms): 622 to 1,658 s each on 16 vCPUs (AMD EPYC, Intel Xeon)."]}